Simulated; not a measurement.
{"formula": "Tl3Zn2CrF9", "space_group": "C2/m", "property": "band gap", "method": {"name": "HSE06, without phonons or spin–orbit coupling, but for the values that name the coupling", "program": "dft", "known_error": "In our tests on 44 magnetic insulators of 3d metals, HSE06 missed the measured gap, mostly an edge of absorption, by 0.7 eV on average, and was usually too wide."}, "notes": ["The least direct gap is taken within one spin.", "Excitations within a partly filled d shell can absorb light far below this gap.", "That is with the moments along c, and is only an estimate, since a magnet's band edges may be other states in the two methods.", "Coordinates of k are in the reciprocal axes of the conventional cell.", "The remaining notes are on the crystal's structure and ground state.", "r²SCAN+U can choose the wrong magnetic order, or give one to a crystal that really has none.", "With a U, an order of the d orbitals can distort a crystal far more than it really does."], "caution": "The crystal's structure or ground state is in some doubt; see the notes after the results.", "values": {"band_gap_eV": 2.86, "gap_type": "between opposite spins", "valence_top_at": "zone-boundary point k = (0, 0, 0.5)", "conduction_bottom_at": "zone-boundary point k = (0.5, 0.5, −0.5)", "least_direct_gap_eV": 3.04, "least_direct_gap_at": "zone-boundary point k = (0.5, 0.5, −0.5)", "band_gap_with_spin_orbit_eV": 2.77, "sizes_of_the_largest_moments_within_atomic_spheres_μB": {"Cr": 3.16}}, "structure": {"cell": {"a": 10.36, "b": 5.781, "c": 7.232, "beta": 92.95}, "sites": [["Tl", "2a", 0, 0, 0], ["Tl", "4i", 0.3284, 0, 0.6673], ["Zn", "4i", 0.3378, 0, 0.1616], ["Cr", "2c", 0, 0, 0.5], ["F", "2b", 0, 0.5, 0], ["F", "4e", 0.25, 0.25, 0], ["F", "4i", 0.1879, 0, 0.3233], ["F", "8j", 0.0743, 0.2472, 0.6702]], "relaxed_in": "r²SCAN+U (U = 1 eV on Cr)", "starting_structure": "a calculated one from the Alexandria database"}, "ground_state": {"method": "r²SCAN+U", "program": "dft", "energy_above_hull_meV_per_atom": 27, "band_gap_eV": 1.51, "band_gap_with_spin_orbit_eV": 1.42, "magnetic_order": "ferromagnetic", "kind_of_order_is_decided_in_this_method": false}, "notes_on_the_results": {"notes": ["The valence top is in the majority spin, and the conduction bottom in the other.", "The gap with spin–orbit coupling is HSE06's, less the 0.09 eV that the coupling takes from the gap in r²SCAN+U on this structure.", "The remaining notes are on the crystal's structure and ground state.", "The crystal's relaxation began in space group P-3m1 with 15 atoms in the primitive cell, and didn't keep that symmetry.", "The magnetic order is undecided, since the lowest states are too close to rank with confidence.", "The gap depends on the order: in r²SCAN+U and on the same k-points, another state, with opposed spins and no net moment, has a gap that is 0.08 eV wider."]}, "run_times": {"this_property": ["HSE06 single point with band energies (15 atoms, 36 k-points, bands at 5 k-points, spin-polarised): 43 s on 16 vCPUs (Intel Xeon)."]}}